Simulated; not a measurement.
{"material": "amorphous Ti₇₂Al₁₇Bi₆Nb₅ oxide", "family": "optical oxide films and glasses", "design": {"base": "Ti", "second": "Al", "second_percent": 17, "third": "Nb", "third_percent": 5, "fourth": "Bi", "fourth_percent": 6}, "nominal_atomic_percent": {"Al": 5.84, "Bi": 2.06, "Nb": 1.72, "O": 65.64, "Ti": 24.74}, "method": "One cell of this glass, which learned potentials quenched from the melt and DFT then relaxed. One cell's values scatter about the glass's. Springs kept the hot anions from pairing. So fast a quench leaves more disorder than a real glass has, and the composition may really crystallise or unmix. VASP then calculated the cells in r²SCAN+rVV10 at one k-point, without spin. A cell counts as relaxed if no force is over 0.15 eV/Å. A learned potential proposes how the ions follow a strain or a field, and directions in which it slides are pinned. That can leave one cell's modulus a fifth too high. The moduli are Voigt's averages, an upper bound. Neighbours are counted within 1.32 times the cation's usual distance to its three nearest anions, and their means are over the cations. The mean bond length averages each kind of bond's median. The formation energy is from the elements' crystals and molecules, whose runs had their own cutoff and k-meshes, with no correction. The electrons' responses are plain r²SCAN's. The spectrum is of independent electrons on a finer mesh, with the empty bands raised by HSE06's shift. Tauc's line is fitted where α is 30,000 to 200,000 per cm, and no gap is given where it ends well below the cells' lowest transitions. The index is at 633 nm, from ε∞ in a finite field, with that spectrum's dispersion.", "check_against_measurements": {"summary": "Against measurements on dense films and bulk glasses of oxides and oxynitrides, this method's mean error, and its root-mean-square error in a change, were: density 1% low and 5% (45 cases); Young's modulus 18% low and 21% (29 cases); index 1% high and 3% (34 cases); dielectric constant κ 3% low and 37% (76 cases); Tauc gap 13% low and 23% (31 cases, and 1 with no value). Over amorphous materials of all sorts, they were 1% high and 2% for 50 bond lengths, and 1% high and 13% for 53 coordination numbers. No formation energy or thermal conductivity was compared.", "properties": {"density": {"bar": "met", "least_change_taken_as_resolved": "12%"}, "Young's modulus": {"bar": "missed, with an error in a change of 21% (23% among films), against a bar of 11% and 64% for predicting no change", "least_change_taken_as_resolved": "26%"}, "refractive index": {"bar": "missed, with an error in a change of 4.1% among films, against a bar of 3.5% and 19% for predicting no change", "least_change_taken_as_resolved": "7%"}, "dielectric constant κ": {"bar": "missed, with an error in a change of 37% (45% among films), against a bar of 15% and 90% for predicting no change", "least_change_taken_as_resolved": "57%"}, "Tauc gap": {"bar": "missed, with an error in a change of 23%, against a bar of 9% and 39% for predicting no change", "least_change_taken_as_resolved": "26%"}, "mean bond length": {"bar": "missed, with an error in a change of 2.7% among films, against a bar of 2% and 22% for predicting no change", "least_change_taken_as_resolved": "4%"}, "mean coordination number": {"bar": "missed, with an error in a change of 13% (15% among films), against a bar of 10% and 69% for predicting no change", "least_change_taken_as_resolved": "17%"}}}, "atoms_in_the_cell": {"Al": 6, "Bi": 3, "Nb": 1, "O": 66, "Ti": 25}, "density_g_per_cm3": 4.568, "youngs_modulus_gpa": 143.773, "mean_coordination": 5.771, "mean_bond_length_angstrom": 1.993, "formation_energy_ev_per_atom": -3.132, "static_dielectric_constant": 30.969, "refractive_index": 2.367, "tauc_gap_ev": 3.837, "bulk_modulus_gpa": 113.367, "shear_modulus_gpa": 55.785, "electronic_dielectric_constant": 5.282, "hse06_gap_between_levels_at_gamma_ev": 3.88, "failures": [], "structure_from_the_learned_potential": {"cubic_cell_side_angstrom": 10.453, "positions_angstrom": {"Al": [[4.071, 5.901, 9.018], [0.014, 0.387, 8.067], [1.659, 2.37, 5.87], [5.269, 7.413, 6.964], [2.983, 0.59, 9.489], [8.564, 5.46, 1.89]], "Bi": [[6.598, 5.025, 4.61], [9.164, 4.391, 9.473], [4.988, 8.684, 4.04]], "Nb": [[3.961, 2.682, 3.34]], "O": [[0.952, 9.601, 3.361], [8.619, 6.139, 8.235], [8.067, 6.463, 3.236], [0.29, 1.814, 3.669], [2.401, 6.024, 1.952], [10.404, 1.501, 6.497], [3.274, 0.914, 2.999], [10.125, 4.548, 2.894], [3.129, 8.695, 2.383], [6.242, 8.542, 0.13], [9.678, 9.354, 7.332], [0.563, 7.251, 9.258], [5.218, 2.479, 1.344], [2.979, 10.009, 0.414], [0.34, 3.836, 8.199], [5.717, 6.504, 8.494], [4.679, 4.587, 3.15], [0.963, 4.052, 0.346], [4.424, 8.985, 6.434], [1.765, 8.572, 6.976], [4.683, 4.888, 0.224], [8.933, 10.085, 4.722], [4.387, 1.066, 6.413], [5.698, 2.108, 4.003], [6.494, 10.222, 5.42], [8.157, 3.234, 7.772], [8.168, 2.351, 5.172], [8.347, 7.735, 5.645], [5.553, 1.947, 8.448], [9.876, 6.07, 0.777], [7.225, 8.868, 3.049], [2.304, 5.476, 9.349], [7.597, 1.029, 2.546], [3.615, 6.523, 7.225], [3.224, 2.915, 5.016], [10.414, 7.267, 3.771], [4.186, 10.103, 8.592], [0.582, 3.734, 5.444], [4.18, 4.112, 8.51], [7.511, 0.798, 0.099], [5.321, 10.078, 1.84], [2.344, 3.279, 2.422], [2.795, 8.03, 4.684], [5.077, 7.224, 2.241], [3.801, 7.257, 10.294], [6.926, 3.242, 10.101], [9.252, 2.569, 1.094], [8.856, 4.87, 5.529], [3.142, 2.286, 9.933], [7.481, 4.065, 2.292], [9.462, 1.484, 9.109], [1.022, 7.883, 1.275], [1.951, 0.551, 5.505], [0.173, 9.97, 9.798], [0.406, 6.444, 6.511], [2.481, 2.913, 7.329], [6.62, 8.615, 7.432], [5.661, 6.907, 5.273], [5.524, 3.995, 6.193], [7.458, 6.01, 0.434], [1.854, 5.872, 4.509], [7.427, 0.479, 7.61], [0.887, 1.163, 1.248], [8.637, 8.24, 9.456], [1.807, 0.484, 8.187], [9.129, 9.58, 1.352]], "Ti": [[2.815, 9.988, 6.821], [8.012, 9.381, 6.427], [7.14, 7.136, 9.583], [0.596, 3.06, 2.014], [4.958, 3.117, 10.051], [2.139, 10.358, 2.096], [4.243, 5.718, 1.793], [4.417, 2.925, 6.979], [2.211, 6.945, 6.12], [0.23, 0.363, 4.594], [4.343, 8.642, 0.819], [8.681, 8.044, 3.895], [9.303, 3.214, 6.301], [1.995, 3.696, 9.007], [6.999, 9.792, 1.43], [7.169, 2.546, 1.453], [1.247, 6.117, 0.394], [7.202, 1.112, 4.333], [1.742, 7.496, 3.196], [7.516, 1.794, 8.849], [10.069, 8.463, 0.156], [9.6, 0.814, 0.468], [0.035, 5.304, 4.618], [9.914, 7.376, 7.838], [5.533, 10.451, 7.356]]}}, "structure_relaxed_by_dft": {"cubic_cell_side_angstrom": 10.445, "positions_angstrom": {"Al": [[4.071, 5.892, 9.01], [0.01, 0.395, 8.064], [1.664, 2.358, 5.866], [5.269, 7.392, 6.953], [2.963, 0.591, 9.487], [8.555, 5.474, 1.879]], "Bi": [[6.622, 5.011, 4.599], [9.141, 4.387, 9.488], [4.972, 8.681, 4.035]], "Nb": [[3.966, 2.665, 3.328]], "O": [[0.952, 9.596, 3.36], [8.597, 6.144, 8.239], [8.06, 6.458, 3.24], [0.307, 1.813, 3.658], [2.395, 6.023, 1.937], [10.405, 1.501, 6.499], [3.286, 0.894, 3.01], [10.127, 4.544, 2.89], [3.121, 8.686, 2.378], [6.228, 8.534, 0.109], [9.671, 9.358, 7.333], [0.563, 7.251, 9.244], [5.203, 2.503, 1.364], [2.989, 10.01, 0.42], [0.306, 3.824, 8.155], [5.715, 6.486, 8.478], [4.699, 4.587, 3.205], [0.935, 4.049, 0.33], [4.426, 8.973, 6.431], [1.773, 8.576, 6.978], [4.649, 4.902, 0.232], [8.933, 10.068, 4.724], [4.392, 1.053, 6.403], [5.712, 2.098, 3.999], [6.499, 10.207, 5.424], [8.129, 3.224, 7.781], [8.186, 2.337, 5.191], [8.34, 7.73, 5.646], [5.541, 1.914, 8.472], [9.873, 6.096, 0.782], [7.219, 8.867, 3.039], [2.298, 5.446, 9.319], [7.593, 1.023, 2.542], [3.614, 6.508, 7.218], [3.23, 2.89, 5.013], [10.395, 7.264, 3.77], [4.151, 10.093, 8.572], [0.595, 3.725, 5.436], [4.227, 4.106, 8.505], [7.509, 0.795, 0.102], [5.313, 10.059, 1.827], [2.363, 3.277, 2.404], [2.779, 8.044, 4.68], [5.049, 7.213, 2.2], [3.755, 7.29, 10.21], [6.906, 3.232, 10.112], [9.241, 2.565, 1.112], [8.867, 4.862, 5.542], [3.129, 2.289, 9.915], [7.488, 4.071, 2.308], [9.455, 1.492, 9.112], [1.029, 7.898, 1.269], [1.958, 0.549, 5.498], [0.171, 9.962, 9.793], [0.4, 6.458, 6.503], [2.485, 2.917, 7.324], [6.61, 8.599, 7.44], [5.655, 6.899, 5.258], [5.549, 3.958, 6.195], [7.443, 6.015, 0.435], [1.853, 5.88, 4.494], [7.419, 0.474, 7.601], [0.893, 1.177, 1.234], [8.625, 8.252, 9.458], [1.795, 0.508, 8.182], [9.139, 9.583, 1.361]], "Ti": [[2.83, 9.99, 6.831], [8.007, 9.378, 6.42], [7.142, 7.135, 9.554], [0.595, 3.061, 2.002], [4.945, 3.117, 10.032], [2.14, 10.346, 2.093], [4.23, 5.674, 1.831], [4.415, 2.911, 6.958], [2.203, 6.954, 6.125], [0.238, 0.363, 4.595], [4.335, 8.613, 0.796], [8.672, 8.046, 3.892], [9.321, 3.223, 6.329], [1.962, 3.68, 8.987], [6.988, 9.787, 1.407], [7.151, 2.546, 1.478], [1.261, 6.133, 0.378], [7.215, 1.113, 4.34], [1.731, 7.496, 3.194], [7.496, 1.794, 8.848], [10.057, 8.453, 0.17], [9.603, 0.81, 0.471], [0.048, 5.289, 4.609], [9.897, 7.378, 7.827], [5.537, 10.431, 7.36]]}}, "run_times": ["melt and quench on the learned potential PET-MAD-S 1.6 (with VASP's single points, to correct its pressure), 6 runs (101 to 102 atoms): 6,031 to 10,051 s each on 4 vCPUs (AMD EPYC).", "r²SCAN+rVV10 relaxation in VASP, 6 runs (101 to 102 atoms): 561 to 8,015 s each on 16 vCPUs (AMD EPYC, Intel Xeon).", "r²SCAN response to a field in VASP, 4 runs (101 to 102 atoms): 1,543 to 3,106 s each on 16 vCPUs (AMD EPYC).", "r²SCAN+rVV10 force constants in VASP, 4 runs (101 to 102 atoms): 699 to 1,079 s each on 16 vCPUs (AMD EPYC).", "r²SCAN+rVV10 elastic constants in VASP, 6 runs (101 to 102 atoms): 1,179 to 5,909 s each on 16 vCPUs (AMD EPYC, Intel Xeon).", "HSE06 levels in VASP, 4 runs (101 to 102 atoms): 197 to 330 s each on 16 vCPUs (AMD EPYC, Intel Xeon).", "r²SCAN optical spectrum in VASP, 4 runs (101 to 102 atoms): 582 to 1,047 s each on 16 vCPUs (AMD EPYC, Intel Xeon).", "r²SCAN response to a field in VASP (again, by damped steps, as the Born charges had missed their sum rule) (101 atoms): 4,310 s on 16 vCPUs (AMD EPYC)."]}